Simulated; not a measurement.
{"formula": "CuAu5Zn4", "space_group": "P4/mmm", "property": "Bader charges", "method": {"name": "r²SCAN, with Bader's analysis of the density", "program": "our DFT code", "known_error": "In our tests on over 100 crystals, our DFT code's and VASP's mean charges of an element differed by 0.01 e in the median, and by about 0.3 e at most, in perchlorates, where our DFT code's match a calculation with all the electrons."}, "notes": ["Sites are numbered by element in the order of the structure's list, and are given only where an element's atoms differ by 0.05 e or more.", "A Bader charge is not an oxidation state: in a salt it's usually smaller, and in an alloy it also counts how the atoms share the space.", "Our own script averages the atoms' charges, and gives any maximum of the density on a bond between two like atoms of a non-metal or metalloid to those atoms.", "Electrons between the atoms, as in an electride, count as an atom's unless the density has a maximum there.", "The values leave out spin–orbit coupling."], "structure": {"cell": {"a": 3.166, "c": 15.335}, "sites": [["Cu", "1a", 0, 0, 0], ["Au", "1d", 0.5, 0.5, 0.5], ["Au", "2h", 0.5, 0.5, 0.0967], ["Au", "2h", 0.5, 0.5, 0.2972], ["Zn", "2g", 0, 0, 0.1942], ["Zn", "2g", 0, 0, 0.3986]], "relaxed_in": "r²SCAN", "starting_structure": "a calculated one from the Alexandria database"}, "values": {"mean_charges_e": {"Cu": 0.35, "Au": -0.58, "Zn": 0.63}, "charges_of_unlike_sites_e": {"Au1": -0.63, "Au2": -0.51, "Au3": -0.62}, "mean_basin_volumes_Å3": {"Cu": 11.1, "Au": 19.6, "Zn": 11.2}}, "ground_state": {"method": "r²SCAN", "program": "our DFT code", "energy_above_hull_meV_per_atom": 9, "magnetic_order": "none"}, "run_times": {"this_property": ["Our DFT code, r²SCAN single point with Bader charges (10 atoms, 576 k-points): 29 s on 4 vCPUs (AMD EPYC)."]}}